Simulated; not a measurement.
{"material": "amorphous Ge₂₄S₅₀Te₂₆", "nominal_atomic_percent": {"Ge": 24.0, "S": 50.0, "Te": 26.0}, "how_its_cells_were_made": "A learned potential (a NEP) cooled 6 melts of about 100 atoms (starting temperature 1200 K) at 0.7 K/ps, under 0.3 GPa, and another, PET-MAD, annealed them. VASP, in r²SCAN+rVV10 without spin, then relaxed each glass's atoms and volume at 0 K. The melts were cooled under a load, which was chosen to bring six trial glasses near their measured densities. So fast a quench leaves more disorder than a real glass has, and the composition may really crystallise or unmix.", "cell": "Number 1 of 6. One cell's values scatter about the glass's.", "atoms_in_the_cell": {"Ge": 24, "S": 50, "Te": 26}, "structure": {"method": "A learned potential's quench, last relaxed in r²SCAN+rVV10 by our DFT code.", "cubic_cell_side_angstrom": 14.507, "positions_angstrom": {"Ge": [[9.2, 7.18, 8.6], [10.21, 11.97, 6.15], [0.21, 0.09, 7.6], [14.23, 3.09, 9.08], [8.78, 2.43, 10.2], [9.6, 9.33, 11.37], [1.06, 10.49, 12.65], [6.61, 4.8, 8.39], [9.32, 9.17, 0.57], [4.14, 11.86, 13.34], [11.64, 1.0, 8.88], [2.47, 10.32, 1.37], [3.63, 6.42, 7.75], [12.96, 6.64, 14.0], [4.6, 9.71, 8.18], [11.19, 4.31, 8.58], [12.11, 10.37, 13.38], [5.0, 5.0, 5.03], [5.78, 9.14, 0.61], [5.1, 5.85, 1.65], [2.77, 1.63, 9.26], [11.04, 6.19, 1.72], [2.25, 9.03, 9.59], [8.06, 10.31, 8.39]], "S": [[9.02, 8.1, 13.14], [9.71, 11.74, 8.35], [13.26, 5.08, 8.86], [8.46, 8.59, 7.05], [7.61, 9.9, 10.53], [4.43, 1.43, 10.71], [1.59, 9.02, 14.26], [10.22, 5.78, 7.21], [4.31, 9.4, 2.26], [12.34, 11.47, 5.69], [3.01, 5.14, 6.03], [2.56, 10.58, 7.98], [1.47, 14.33, 9.43], [0.5, 9.14, 10.92], [7.36, 2.69, 8.52], [6.12, 11.27, 7.72], [11.07, 2.5, 7.32], [12.63, 8.37, 12.6], [13.07, 7.16, 1.68], [1.72, 3.5, 9.93], [1.25, 10.54, 3.21], [4.88, 3.08, 3.9], [7.55, 10.41, 1.15], [10.21, 4.1, 10.57], [5.6, 13.4, 12.99], [1.7, 7.05, 8.64], [6.38, 7.02, 0.24], [10.74, 8.01, 9.96], [12.98, 1.85, 10.45], [11.1, 10.5, 0.85], [5.17, 6.76, 3.68], [4.93, 9.75, 13.19], [9.38, 7.61, 2.18], [7.71, 2.04, 12.13], [11.09, 5.4, 14.13], [13.85, 11.77, 13.36], [3.73, 1.85, 7.25], [10.76, 11.17, 11.78], [3.09, 5.67, 0.68], [4.38, 8.87, 10.23], [12.69, 13.72, 8.07], [2.57, 11.86, 11.74], [7.51, 6.32, 9.74], [9.95, 14.18, 6.06], [0.03, 2.23, 7.04], [9.7, 0.4, 9.8], [4.56, 4.98, 9.2], [6.9, 5.2, 6.21], [2.88, 12.37, 0.65], [4.96, 7.97, 6.85]], "Te": [[14.43, 14.25, 3.55], [12.97, 5.15, 4.84], [8.51, 0.86, 2.99], [9.52, 0.77, 13.17], [12.18, 0.7, 1.01], [3.96, 4.33, 13.36], [1.66, 8.26, 4.12], [11.18, 0.09, 3.91], [0.24, 4.25, 2.92], [6.25, 3.53, 1.96], [4.8, 14.21, 7.2], [10.01, 2.39, 0.92], [7.23, 13.29, 4.74], [1.23, 1.21, 13.14], [10.66, 4.36, 3.54], [8.72, 10.89, 4.34], [1.55, 2.03, 3.71], [1.28, 13.2, 5.71], [12.08, 9.33, 4.58], [7.11, 14.13, 0.75], [13.88, 3.0, 13.99], [5.29, 13.3, 2.78], [5.39, 13.84, 10.01], [3.48, 1.92, 0.03], [0.33, 5.46, 12.77], [14.22, 8.36, 6.03]]}}, "density": {"method": "The volume that VASP's r²SCAN+rVV10 gave after the learned potential's quench.", "known_error": "It was about 4% under the measured density in 32 chalcogenide glasses and films.", "g_per_cm3": 3.62}, "thermal_conductivity": {"method": "Calculated by the harmonic theory of Allen and Feldman, in r²SCAN+rVV10 without spin, by our plane-wave PAW DFT code. That relaxed the cell's atoms again at its volume, to 0.003 eV/Å, and found its force constants by perturbation theory, at 300 eV and Γ. They were interpolated to 4×4×4 wavevectors, with the long-ranged forces of the Born charges. A mode's diffusivity sums its couplings to the others by the heat flux, and we gave that sum's delta function a Gaussian's standard deviation of 0.49 meV, which is four spacings of the lower half of the modes. The modes have Bose–Einstein statistics, and the structure is frozen at every temperature. Anharmonicity, the long free paths of sound waves, any electrons' heat and a film's interfaces are left out.", "known_error": "It usually reads low, and it failed its check on changes. For about 35 chalcogenide glasses and films at room temperature, it gave a median of about 0.75 of the measured value, and 0.6 to 1.15 for eight in ten. Most bulk selenides read about 0.7, as did Ge₂Sb₂Te₅, the best-measured film, while one laboratory's films and two Te-rich glasses mostly read high. It followed the changes among bulk Ge–Ga–Se glasses, but among like tellurides it did worse than assuming none. Other temperatures are unchecked, and many such glasses soften or crystallise below 600 K.", "at_300_k_w_per_m_k": 0.153, "along_x_y_and_z_at_300_k_w_per_m_k": [0.199, 0.117, 0.142], "by_temperature_w_per_m_k": {"100 K": 0.125, "150 K": 0.138, "200 K": 0.146, "250 K": 0.15, "300 K": 0.153, "400 K": 0.156, "500 K": 0.157, "600 K": 0.158}}, "dielectric_response": {"method": "Perturbation theory in r²SCAN+rVV10 by our DFT code, on one shifted k-point, with the ions' part from the harmonic modes at Γ. One soft mode can dominate that part in a cell.", "known_error": "These weren't checked against measurements, and defect levels in a quenched cell's gap can inflate them. In 99 chalcogenide cells the electronic constant was a median 6% above that of a method in VASP, and the static one 9%. In this cell, the program warned that the k-points may be too few for this response.", "electronic_dielectric_constant": 7.13, "static_dielectric_constant": 11.3, "mean_born_charges_e": {"Ge": 2.69, "S": -1.46, "Te": 0.32}}, "run_times": ["r²SCAN+rVV10 relaxation, perturbation theory with a field and Allen–Feldman sums in our DFT code (100 atoms): 710 s on 16 vCPUs (AMD EPYC)."]}